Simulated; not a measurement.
{"formula": "C6H18Cl4P2Si", "space_group": "P2_1/c", "property": "relaxed structure and formation energy", "method": {"name": "r²SCAN+rVV10", "program": "dft", "known_error": "On molecular and organic crystals with hydrogen in our tests, none with a Hubbard U, it put 14 formation energies 0.1 eV per atom below their measured enthalpies, and made volumes 5% too small, on average. Its competing phases and elements may have used any of our builds. Put on one zero, their energies agreed within 0.13 meV per atom in nine of ten, but about one magnetic run in fifty ended in another state."}, "notes": ["The hull is built from a list of measured and predicted phases of these elements, in the same method. Most of those were relaxed by a learned potential and then loosely by DFT, which in a few left the potential's cell as it was.", "The formation energy leaves out zero-point energy, which matters with so much hydrogen.", "The cohesive energy is relative to free atoms, and not to free molecules.", "The groups are judged by their atoms' distances, and leave out bonds to metals.", "A label such as C1 counts that element's sites, in the structure's order.", "Our list of phases has no other structure of this formula, so none was compared.", "In a crystal of molecules, the gap in r²SCAN+rVV10 was typically 35 to 45% narrower than by G₀W₀ in our tests."], "values": {"formation_energy_eV_per_atom": -0.432, "energy_above_hull_meV_per_atom": 3, "cohesive_energy_eV_per_atom": 3.83, "band_gap_eV": 4.73, "gap_is_direct": true, "least_direct_gap_eV": 4.73, "density_g_per_cm3": 1.59, "volume_Å3_per_atom": 10.84, "magnetic_order": "none", "covalent_groups_of_non_metals_per_formula_unit": {"C6H18Cl4P2Si": 1}, "dimensions_of_bonding": 0, "is_polar": false, "nearest_neighbours_Å": {"C–H": 1.09, "C–P": 1.8, "Si–Cl": 2.23}, "neighbours": {"Si": "4 Cl (2 at 2.23 and 2 at 2.25 Å) and 2 P at 2.35 Å [SiCl₄P₂ octahedron]", "C1, C2 and C3": "3 H at 1.09 Å and 1 P at 1.80 to 1.81 Å", "P": "3 C (1 at 1.80 and 2 at 1.81 Å) and 1 Si at 2.35 Å", "H1, H2, H3, H4, H5, H6, H7, H8 and H9": "1 C at 1.09 Å", "Cl1 and Cl2": "1 Si at 2.23 to 2.25 Å"}, "lowest_mixture_of_other_formulas": [{"formula": "C4H12PCl", "space_group": "P6_3mc", "share_of_atoms": 0.697, "formation_energy_eV_per_atom": -0.318, "structure_is_by_analogy": true}, {"formula": "SiCH2Cl2", "space_group": "P-1", "share_of_atoms": 0.116, "formation_energy_eV_per_atom": -0.797}, {"formula": "CH4", "space_group": "I-43m", "share_of_atoms": 0.097, "formation_energy_eV_per_atom": -0.258, "structure_is_from": "the Materials Project"}, {"formula": "SiCl4", "space_group": "P2_1/c", "share_of_atoms": 0.065, "formation_energy_eV_per_atom": -1.5, "structure_is_from": "the Materials Project"}, {"formula": "P", "share_of_atoms": 0.026}], "energy_above_that_mixture_meV_per_atom": 3}, "measured": ["Measured at 120 K: a = 6.536 Å, b = 8.231 Å, c = 13.154 Å and β = 101.80° (Inorganic Chemistry, 2013; COD 4334659). The relaxed volume is 3.0% smaller. In the measured cell, the relaxed fractional coordinates put every atom but H within 0.07 Å of its measured place, and every H within 0.20 Å. A measured place of H is often rough, above all where it was found with X-rays, which hardly see H and put it too near the atom that it is bonded to.", "Measured: volume 11.17 Å³/atom (120 K, diffraction)."], "structure": {"cell": {"a": 6.467, "b": 8.185, "c": 12.97, "beta": 101.86}, "sites": [["Si", "2a", 0, 0, 0], ["C", "4e", -0.0018, 0.1367, 0.635], ["C", "4e", 0.3328, 0.1476, 0.2284], ["C", "4e", 0.3573, 0.1766, 0.5379], ["P", "4e", 0.1791, 0.2125, 0.1029], ["H", "4e", 0.0756, 0.6839, 0.8028], ["H", "4e", 0.0864, 0.0259, 0.6625], ["H", "4e", 0.1222, 0.6109, 0.935], ["H", "4e", 0.2302, 0.0786, 0.2695], ["H", "4e", 0.2728, 0.1417, 0.4594], ["H", "4e", 0.3943, 0.2546, 0.275], ["H", "4e", 0.4124, 0.0672, 0.5837], ["H", "4e", 0.4624, 0.0702, 0.216], ["H", "4e", 0.4903, 0.2541, 0.5303], ["Cl", "4e", 0.1845, 0.6928, 0.6039], ["Cl", "4e", 0.2344, 0.5036, 0.3961]], "relaxed_in": "r²SCAN+rVV10", "before_relaxation": {"source": "a measured one from the Crystallography Open Database", "space_group": "P2_1/c", "cell": {"a": 6.536, "b": 8.231, "c": 13.154, "beta": 101.8}, "sites": [["Si", "2a", 0, 0, 0], ["C", "4e", 0.0037, 0.1417, 0.6381], ["C", "4e", 0.3358, 0.1412, 0.2256], ["C", "4e", 0.3549, 0.1786, 0.5396], ["P", "4e", 0.1798, 0.2084, 0.1032], ["H", "4e", 0.0681, 0.6877, 0.81], ["H", "4e", 0.0834, 0.0456, 0.667], ["H", "4e", 0.0996, 0.6106, 0.9239], ["H", "4e", 0.2476, 0.0803, 0.2642], ["H", "4e", 0.2792, 0.142, 0.4714], ["H", "4e", 0.3954, 0.2358, 0.2664], ["H", "4e", 0.4089, 0.0841, 0.582], ["H", "4e", 0.4489, 0.0712, 0.2127], ["H", "4e", 0.4716, 0.2484, 0.531], ["Cl", "4e", 0.1786, 0.6934, 0.5991], ["Cl", "4e", 0.2306, 0.5016, 0.3987]]}}, "notes_on_the_results": {"notes": ["DFT reaches this structure both by itself and after a learned potential has taken the relaxation's first steps. No distortion of lower symmetry was looked for, except any that an order of spins or orbitals brings, so the crystal may be unstable against one.", "The strongest bonds, judged by their lengths, form separate SiC₆P₂H₁₈Cl₄ groups, and the shortest contact between those is H–H at 2.28 Å. Between atoms other than H it is C–Cl at 3.61 Å.", "The formation energy is relative to diamond Si, graphite, black P (measured enthalpies usually start from red P or else from white P, which lies higher), H₂ molecules and Cl₂ molecules.", "The relaxed crystal is itself among the listed phases, one from the Materials Project, and the Materials Project or the COD lists a sample in its space group.", "No moments survive from a start with parallel spins.", "The band gap is direct, at the zone-boundary point k = (0.5, 0.5, 0). Here k is in the reciprocal axes of the conventional cell."]}, "run_times": {"relaxation_and_ground_state": ["The learned potential PET-MAD, first guess at the structure, which DFT may not use (62 atoms): 31 s on 4 vCPUs (AMD EPYC).", "r²SCAN+rVV10 single point, 2 runs (62 atoms, 16 k-points, spin-polarised): 13 to 14 s each on 16 vCPUs.", "r²SCAN+rVV10 relaxation, 4 runs (62 atoms): from 13 s (12 k-points, 6 steps) to 30 s (16 k-points, 11 steps) on 16 vCPUs (AMD EPYC), summing to 77 s.", "r²SCAN+rVV10 single point with band energies, 3 runs (62 atoms, 16 k-points): from 16 s (bands at 34 k-points) to 23 s (bands at 70 k-points) on 16 vCPUs (AMD EPYC), summing to 61 s.", "Together these used 46 vCPU-minutes."]}}